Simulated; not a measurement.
{"formula": "Ba4SrS5", "space_group": "Immm", "property": "band gap under pressure", "method": {"name": "r²SCAN+rVV10, from cells of slightly less and more volume with the shape and atoms relaxed, at 0 K", "program": "dft", "known_error": "In our tests of r²SCAN on nine mostly stiff crystals without moments, the gap's dE/d ln V was on average 1.0 eV from the measured one and its dE/dP 7 meV per GPa, though a soft crystal's error per GPa can be many times that."}, "notes": ["The remaining notes are on the crystal's structure and ground state.", "The gap in r²SCAN+rVV10 is typically 20 to 30% too narrow, by our tests."], "structure": {"cell": {"a": 4.46, "b": 6.33, "c": 22.366}, "sites": [["Ba", "4i", 0, 0, 0.1976], ["Ba", "4i", 0, 0, 0.4012], ["Sr", "2a", 0, 0, 0], ["S", "2d", 0.5, 0, 0.5], ["S", "4j", 0.5, 0, 0.094], ["S", "4j", 0.5, 0, 0.2988]], "relaxed_in": "r²SCAN+rVV10", "starting_structure": "a calculated one from the Alexandria database"}, "values": {"gap_slope_with_pressure_meV_per_GPa": -34.0, "gap_slope_with_log_volume_eV": 1.62, "least_direct_gap_slope_with_log_volume_eV": 1.77, "hydrostatic_bulk_modulus_GPa": 47.7}, "ground_state": {"method": "r²SCAN+rVV10", "program": "dft", "energy_above_hull_meV_per_atom": 12, "band_gap_eV": 2.54, "magnetic_order": "none"}, "notes_on_the_results": {"notes": ["With 2% less and more volume (steps of 0.02 in ln V), and the shape and atoms relaxed, the pressure changes by +1.00 and −0.91 GPa, which is a bulk modulus of 47.7 GPa. Each 1% of volume changes a by 0.33%, b by 0.34% and c by 0.32%.", "The r²SCAN+rVV10 gap changes by −33 meV when squeezed and by +31 meV when stretched, so dE/d ln V is 1.62 eV and dE/dP is −34.0 meV per GPa.", "The least direct gap changes by −37 meV when squeezed and by +34 meV when stretched, so its dE/d ln V is 1.77 eV and its dE/dP is −37.1 meV per GPa."]}, "run_times": {"this_property": ["r²SCAN+rVV10 relaxation in a fixed cell, 6 runs (10 atoms, 120 k-points): from 7 s (1 step) to 14 s (3 steps) on 16 vCPUs (AMD EPYC), summing to 68 s.", "r²SCAN+rVV10 single point with band energies, 3 runs (10 atoms, 25 k-points, bands at 30 k-points): 13 to 14 s each on 4 vCPUs (AMD EPYC), summing to 40 s.", "Together these used 21 vCPU-minutes."]}}